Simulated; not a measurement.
{"formula": "Ba3BP3O12", "space_group": "Ibca", "property": "Bader charges", "method": {"name": "r²SCAN, with Bader's analysis of the density", "program": "our DFT code", "known_error": "In our tests on over 100 crystals, our DFT code's and VASP's mean charges of an element differed by 0.01 e in the median, and by about 0.3 e at most, in perchlorates, where our DFT code's match a calculation with all the electrons."}, "notes": ["Sites are numbered by element in the order of the structure's list, and are given only where an element's atoms differ by 0.05 e or more.", "A Bader charge is not an oxidation state: in a salt it's usually smaller, and in an alloy it also counts how the atoms share the space.", "Our own script averages the atoms' charges, and gives any maximum of the density on a bond between two like atoms of a non-metal or metalloid to those atoms.", "The remaining notes are on the crystal's structure and ground state.", "The gap in r²SCAN is typically 20 to 30% too narrow, by our tests."], "values": {"mean_charges_e": {"Ba": 1.7, "B": 2.46, "P": 3.86, "O": -1.6}, "charges_of_unlike_sites_e": {"O1": -1.63, "O2": -1.58, "O3": -1.58, "O4": -1.62, "O5": -1.58, "O6": -1.58}, "mean_basin_volumes_Å3": {"Ba": 25.1, "B": 1.1, "P": 2.9, "O": 16.4}}, "structure": {"cell": {"a": 7.094, "b": 14.318, "c": 22.33}, "sites": [["Ba", "8d", 0.25, 0.0676, 0], ["Ba", "16f", 0.1496, 0.1133, 0.3238], ["B", "8e", 0, 0.25, 0.0833], ["P", "8d", 0.25, 0.3226, 0], ["P", "16f", 0.1624, 0.1231, 0.1597], ["O", "16f", -0.0014, 0.1645, 0.1177], ["O", "16f", 0.0516, 0.0752, 0.2095], ["O", "16f", 0.0982, 0.1175, 0.4719], ["O", "16f", 0.1714, 0.2502, 0.5463], ["O", "16f", 0.2078, 0.2002, 0.8185], ["O", "16f", 0.2284, 0.0516, 0.878]], "relaxed_in": "r²SCAN", "starting_structure": "a measured one from the Crystallography Open Database"}, "ground_state": {"method": "r²SCAN", "program": "our DFT code", "energy_above_hull_meV_per_atom": 3, "magnetic_order": "none"}, "run_times": {"this_property": ["Our DFT code, r²SCAN single point with Bader charges (76 atoms, 40 k-points): 75 s on 16 vCPUs (AMD EPYC)."]}}